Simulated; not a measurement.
{"formula": "Cr5B3", "space_group": "I4/mcm", "property": "a calculation that gave no result", "of": {"calculation": "the Boltzmann equation for a metal", "settings": {"spin-orbit": false, "functional": "r2SCAN"}}, "method": {"name": "An attempt at harmonic phonons and their coupling to the electrons by linear response in r²SCAN, without spin–orbit coupling, and then at the Boltzmann equation", "program": "dft"}, "notes": ["The remaining notes are on the crystal's structure and ground state.", "r²SCAN puts the magnetic metals Cr, Fe and Co too low in energy beside many of their compounds, so one that has been made can seem unstable, most of all where that element is among its competing phases."], "structure": {"cell": {"a": 5.41, "c": 9.862}, "sites": [["Cr", "4c", 0, 0, 0], ["Cr", "16l", 0.1714, 0.6714, 0.1459], ["B", "4a", 0, 0, 0.25], ["B", "8h", 0.3819, 0.8819, 0]], "relaxed_in": "r²SCAN", "starting_structure": "a calculated one from the Materials Project"}, "ground_state": {"method": "r²SCAN", "program": "dft", "energy_above_hull_meV_per_atom": 39, "magnetic_order": "none"}, "notes_on_the_results": {"notes": ["It was stopped before it finished."]}, "run_times": {"this_calculation": ["r²SCAN single point, 2 runs (16 atoms): 8 s (75 k-points) and 14 s (600 k-points) on 4 vCPUs (AMD EPYC).", "r²SCAN relaxation (16 atoms, 245 k-points, 2 steps): 4 s on 16 vCPUs (AMD EPYC).", "r²SCAN DFPT electron–phonon coupling with its ground state, Boltzmann resistivity and Eliashberg equations, unfinished (16 atoms, 128 k-points, 16-point q-mesh): 20 h on 60 vCPUs (Intel Xeon).", "Together these used 1200 vCPU-hours."]}}